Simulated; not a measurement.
{"formula": "HfZrSi2", "space_group": "P2_1/m", "property": "band gap", "method": {"name": "HSE06, without phonons or spin–orbit coupling, but for the values that name the coupling", "program": "dft", "known_error": "In our tests HSE06 closed several narrow gaps, of up to 0.3 eV, and an optical one of 0.75 eV. A zero can also be false where the real crystal has a lower symmetry."}, "values": {"band_gap_eV": 0.0, "band_gap_with_spin_orbit_eV": 0.0}, "structure": {"cell": {"a": 5.271, "b": 3.784, "c": 6.936, "beta": 90.24}, "sites": [["Hf", "2e", 0.1247, 0.25, 0.3252], ["Zr", "2e", 0.3739, 0.25, 0.8236], ["Si", "2e", 0.6391, 0.25, 0.458], ["Si", "2e", 0.8628, 0.25, 0.9563]], "relaxed_in": "r²SCAN", "starting_structure": "a calculated one from the Open Quantum Materials Database"}, "ground_state": {"method": "r²SCAN", "program": "dft", "energy_above_hull_meV_per_atom": 2, "band_gap_eV": 0.0, "band_gap_with_spin_orbit_eV": 0.0, "magnetic_order": "none"}, "notes_on_the_results": {"notes": ["The valence and conduction bands overlap, by at least 0.67 eV.", "When HSE06 is made self-consistent with spin–orbit coupling, any gap is still under 0.05 eV."]}, "run_times": {"this_property": ["HSE06 single point with band energies (8 atoms, 108 k-points, bands at 13 k-points): 16 s on 16 vCPUs (AMD EPYC).", "HSE06+SOC single point with band energies (8 atoms, 108 k-points, bands at 3 k-points): 2.4 min on 16 vCPUs (AMD EPYC).", "Together these used 43 vCPU-minutes."]}}